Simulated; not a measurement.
{"step": "Al(dmap)I2* → AlI2* + dmap*", "abbreviations": {"dmap": "1-dimethylamino-2-propoxide, C5H12NO"}, "face": "θ-CuAl₂(001)", "about": "Part of a network of reactions for the thermal atomic layer deposition of CuAl2 on itself. The slab was cut from the crystal at rev-vdW-DF2's lattice (a = 6.044, c = 4.870 Å), and is 7.1 Å thick, with its lowest 55% of atoms held and Al outermost. In rev-vdW-DF2 it had the lowest surface energy of 29 endings of 9 low-index faces that aren't polar, each in its smallest cell, at chemical potentials midway between those of the film's equilibria with its two neighbouring solids. In rev-vdW-DF2's tests of this slab with Cl, CO and an adatom, a finer k-mesh than the energies' moved an energy of adsorption by up to 0.07 eV (5.8%), a wider cell (where the site was the same) by 0.02 eV (1.8%), and more held layers by 0.10 eV (8.0%), where the percentages are of those energies' mean size. The film is taken to be this form of the crystal, though it may grow in another, or be amorphous.", "method": "Plane-wave PAW DFT in our DFT code. rev-vdW-DF2 made the structures and vibrations, from starts that learned potentials proposed, and r²SCAN+rVV10, optB88-vdW and RPBE are single points on those structures. optB88-vdW is close kin to rev-vdW-DF2, so their agreement shows little, and RPBE has no dispersion, so it binds large fragments too weakly. A star marks what is adsorbed. Each fragment is alone in its cell on a clean face, where a film that grows is crowded and rough. Energies are electronic, with no zero-point energy unless they say so. The slab is Al80Cu30, with its lowest 60 atoms held, in a cell of 1.83 nm² by 27.5 Å, with a dipole correction. Its k-mesh is 2×2 shifted for structures and 3×3 for energies, which are extrapolated from a Gaussian smearing of 0.2 eV. Each energy had a search for lower electronic states. rev-vdW-DF2's also tested for a magnet, and the other methods have spin only where it found one. Wavenumbers are with the slab held still, so by the reduced mass the stretch of a bond to one of its atoms is too low, by up to about half where that atom is much the lighter. Reactants and products are each at their lowest found, and apart, from runs that aren't among those timed here. Free molecules and solids were relaxed in rev-vdW-DF2 too, in cells and meshes of their own, and each method has one cutoff for them and the slab. Atoms count as bonded within 1.22 times the sum of their covalent radii plus 0.1 Å, and hollows of different stacking aren't told apart.", "search": "The learned potential PET-MAD began 64 scans, and refined the lowest, which it also tried at 24 other places. Another learned potential climbed from 32 copies of the lowest tops. DFT tried 2 of the lowest paths, and a lower one may exist. Moves between sites and conformers are taken to be faster than the step. One calculator jumped between all these structures, which is the likely cause of any warning on its trajectory's energy.", "known_errors": ["Against 15 barriers of small molecules on Ru, Rh, Ir and NiAl, derived from measurements (three are those of functionals that match molecular beams, one of them RPBE), the mean absolute error was 0.41 eV (46% of the mean size) in rev-vdW-DF2, 0.50 (55%) in r²SCAN+rVV10, 0.35 (39%) in optB88-vdW and 0.16 (18%) in RPBE. On average rev-vdW-DF2 put the 7 from the gas 0.56 eV (77%) too low, the 5 splittings on the surface 0.29 eV (31%) too low and the 3 recombinations 0.28 eV (22%) too high. In rev-vdW-DF2, 29 differences between them of over 0.2 eV (0.87 on average) were 58% off, and 86% had the right sign. So rev-vdW-DF2 missed our pass mark (0.2 eV and 25%, with differences under 50% off and 85% right in sign). RPBE met it. Trends between faces are barely tested. No measured case had a halogen, a precursor or a large ligand, or was on Mo or a silicide.", "In all 26 whole reactions that were checked against tabulated enthalpies (of metal halides, carbonyls and RuO₄), all four methods put the way from the gaseous precursor to the film too far uphill, by a mean 1.6 to 1.9 eV a molecule (47% to 57% of the mean size). Their spread doesn't show this error, and how it's shared among the steps is unknown.", "A random 162 steps were searched again on PET-MAD alone, about three times as hard and from another seed. In rev-vdW-DF2 its top was over 0.1 eV lower (about 14% of a typical barrier) in 24, and that much higher in 11. Only 10 of the lower ones were converged saddles that lead to the products, and those were at most 0.5 eV lower.", "As a test of the program alone, VASP made r²SCAN+rVV10 single points on the same structures for 1099 steps of smaller fragments without spin. Its barriers differed from our DFT code's by a mean 0.004 eV (0.6% of their mean size), and by at most 0.03."], "outcome": "The top is a saddle that was converged on DFT's forces, with a negative curvature along its mode. DFT relaxations from its two sides gave the structures before and after it. Those could stop at 0.05 eV/Å, so either may be a shelf and no true minimum. It's the highest point of a path of several stages, not all of which DFT followed.", "top_above_the_reactants_eV": {"rev-vdW-DF2": 1.19, "r²SCAN+rVV10": 1.26, "optB88-vdW": 1.2, "RPBE": 1.1, "range": "0.16 eV, 13% of their mean size (0.07 eV without RPBE)"}, "top_above_the_free_molecule_eV": {"rev-vdW-DF2": -0.97, "r²SCAN+rVV10": -0.92, "optB88-vdW": -1.07, "RPBE": 0.48, "range": "1.55 eV, 180% of their mean size (0.15 eV without RPBE)", "signs": "differ, but only by RPBE's"}, "reaction_energy_eV": {"rev-vdW-DF2": 0.15, "r²SCAN+rVV10": 0.05, "optB88-vdW": 0.12, "RPBE": 0.12, "range": "0.10 eV, 91% of their mean size (0.10 eV without RPBE)", "signs": "agree"}, "rates": {"about": "By transition-state theory, at kT/h over the highest in free energy of the top and the two sides, with no tunnelling, diffusion or count of equivalent paths. Where two fragments meet, a constant is per site, and is to be multiplied by both coverages. The adsorbate's atoms vibrate harmonically on a rigid slab, with imaginary modes and those under 50 cm⁻¹ raised to that, which understates the entropy of what is loosely bound.", "°C": [200, 300, 400], "forward": {"rev-vdW-DF2_zero_point_change_to_the_top_eV": -0.07, "rev-vdW-DF2_prefactor_over_the_top_at_300_°C_per_s": "1.2e+13", "log10_rate_constant_per_s": {"rev-vdW-DF2": [1.1, 3.3, 4.8], "r²SCAN+rVV10": [0.4, 2.6, 4.2], "optB88-vdW": [1.0, 3.2, 4.7], "RPBE": [2.0, 4.0, 5.4], "range": [1.6, 1.4, 1.2], "range_without_RPBE": [0.7, 0.7, 0.6]}}, "backward": {"rev-vdW-DF2_zero_point_change_to_the_top_eV": -0.05, "rev-vdW-DF2_prefactor_over_the_top_at_300_°C_per_s": "8.2e+12", "log10_rate_constant_per_s": {"rev-vdW-DF2": [2.3, 4.2, 5.5], "r²SCAN+rVV10": [0.5, 2.7, 4.3], "optB88-vdW": [1.9, 3.9, 5.2], "RPBE": [2.9, 4.7, 6.0], "range": [2.4, 2.0, 1.7], "range_without_RPBE": [1.8, 1.5, 1.2]}}, "from_the_gas": {"about": "Of an ideal gas that is trapped at every collision, and then either leaves or takes this step, on 15 sites a nm².", "collisions_per_site_and_s_at_10_Pa": [4100.0, 3700.0, 3500.0], "log10_chance_per_collision": {"rev-vdW-DF2": [0.0, 0.0, 0.0], "r²SCAN+rVV10": [0.0, 0.0, 0.0], "optB88-vdW": [0.0, 0.0, 0.0], "RPBE": [-10.4, -9.4, -8.7], "range": [10.4, 9.4, 8.7], "range_without_RPBE": [0.0, 0.0, 0.0]}}}, "in_rev-vdW-DF2": {"apart": {"Al(dmap)I2*": "Al to 2 Al; O to 1 Al; I to 1 Al", "AlI2*": "Al to 2 Al; I to 1 Al (×2)", "dmap*": "O to 2 Al; N to 1 Al"}, "along_the_path": {"before": {"eV_against_the_top_on_the_structures_mesh": -0.25, "parting_Al1–N12_Å": 2.13, "bonded": "Al to 1 Al; O to 2 Al"}, "top": {"eV_against_the_top_on_the_structures_mesh": 0.0, "parting_Al1–N12_Å": 2.81, "bonded": "Al to 3 Al; O to 2 Al; I to 1 Al"}, "after": {"eV_against_the_top_on_the_structures_mesh": -0.16, "parting_Al1–N12_Å": 4.52, "bonded": "Al to 3 Al; O to 2 Al; I to 1 Al"}}, "at_the_top": {"bonds_to_the_slab_Å": {"Al1–Al(s)": [2.67, 2.75, 3.1], "O8–Al(s)": [1.9, 1.9], "I21–Al(s)": [2.99]}, "own_bonds_Å": {"C2–C6": 1.51, "C6–O8": 1.47, "C6–C9": 1.54, "C9–N12": 1.47, "N12–C13": 1.47, "N12–C17": 1.47, "Al1–I21": 2.7, "Al1–I22": 2.58}, "bader_charge_e": -1.44, "bader_charges_e": {"Al1": 1.0, "C2": 0.03, "C6": 0.42, "O8": -1.46, "C9": 0.32, "N12": -1.0, "C13": 0.32, "C17": 0.3, "I21": -0.71, "I22": -0.71}, "work_function_eV": {"clean": 4.06, "with_it": 3.92}, "largest_move_of_a_slab_atom_Å": 0.4, "wavenumbers_cm-1": "52i 19 37 39 44 53 59 78 82 104 110 152 162 177 219 231 241 248 273 298 323 353 371 412 446 520 552 812 823 841 888 1011 1020 1034 1077 1077 1109 1143 1173 1247 1284 1304 1339 1360 1362 1386 1399 1414 1423 1430 1437 1444 1445 1460 2722 2868 2878 2887 2935 2963 2986 2988 3004 3014 3018 3031", "structure_Å": "Al1 0.00 0.00 2.34; C2 2.06 5.47 3.51; H3 3.09 5.13 3.66; H4 1.52 5.40 4.46; H5 2.08 6.53 3.21; C6 1.38 4.63 2.45; H7 0.34 5.00 2.28; O8 2.10 4.77 1.18; C9 1.35 3.12 2.73; H10 1.25 2.61 1.73; H11 2.34 2.80 3.11; N12 0.31 2.52 3.56; C13 0.66 2.41 4.98; H14 -0.09 1.79 5.48; H15 0.70 3.39 5.48; H16 1.64 1.92 5.08; C17 -1.02 3.12 3.40; H18 -1.76 2.48 3.87; H19 -1.08 4.13 3.86; H20 -1.26 3.21 2.33; I21 2.60 -0.32 3.01; I22 -1.75 -0.62 4.13; Al(s) -0.50 1.16 -0.01; Al(s) 2.13 0.25 0.11; Al(s) -0.17 -1.88 0.34; Al(s) 1.68 3.53 -0.19; Al(s) 2.53 6.25 0.07"}}, "notes": ["Whatever has over nine atoms other than H is in a wider cell than the rest. Each energy is taken against its own cell's clean slab.", "No barrier was sought between the gas and its adsorbed state."], "run_times": ["a search for a fragment's poses with the learned potential PET-MAD (132 atoms): 825 s on 16 vCPUs (AMD EPYC).", "a search for a step's saddles with the learned potential PET-MAD (132 atoms): 4,808 s on 16 vCPUs (AMD EPYC).", "rev-vdW-DF2 search for a saddle and its ends in our DFT code, with the learned potential PET-MAD choosing the steps, 2 runs (132 atoms): 1,068 to 1,072 s each on 16 vCPUs (AMD EPYC).", "rev-vdW-DF2 relaxation of a slab in our DFT code (110 atoms): 31 s on 16 vCPUs (AMD EPYC).", "rev-vdW-DF2 single point on a slab in our DFT code, with a search for lower electronic states, 3 runs (110 to 132 atoms): 26 to 293 s each on 16 vCPUs (AMD EPYC).", "r²SCAN+rVV10 single point on a slab in our DFT code, with a search for lower electronic states, 2 runs (110 to 132 atoms): 165 to 208 s each on 16 vCPUs (AMD EPYC).", "optB88-vdW single point on a slab in our DFT code, with a search for lower electronic states, 2 runs (110 to 132 atoms): 61 to 80 s each on 16 vCPUs (AMD EPYC).", "RPBE single point on a slab in our DFT code, with a search for lower electronic states, 2 runs (110 to 132 atoms): 47 to 191 s each on 16 vCPUs (AMD EPYC, Intel Xeon).", "searches for saddles and their ends with a learned potential, and not DFT (132 atoms): 29 s on one shared H100.", "rev-vdW-DF2 force constants of an adsorbate by finite differences in our DFT code, 4 runs (132 atoms): 801 to 2,407 s each on 16 vCPUs (AMD EPYC, Intel Xeon)."]}